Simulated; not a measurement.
{"formula": "NdCo2B2", "space_group": "I4/mmm", "property": "Bader charges", "method": {"name": "r²SCAN, with Bader's analysis of the density", "program": "our DFT code", "known_error": "In our tests on ten compounds of lanthanides with 4f in the core, our DFT code's charge on the lanthanide was 0.03 to 0.08 e higher than VASP's, and no other element's differed by more."}, "notes": ["A Bader charge is not an oxidation state: in a salt it's usually smaller, and in an alloy it also counts how the atoms share the space.", "Our own script averages the atoms' charges, and gives any maximum of the density on a bond between two like atoms of a non-metal or metalloid to those atoms.", "Electrons between the atoms, as in an electride, count as an atom's unless the density has a maximum there.", "The remaining notes are on the crystal's structure and ground state.", "Nd is calculated as trivalent, with its 4f electrons held in the core, so their moment and levels are left out. Its PAW file is pslibrary's, regenerated with an added f projector that was set by agreement with VASP."], "caution": "The crystal's structure or ground state is in some doubt; see the notes after the results.", "values": {"mean_charges_e": {"Nd": 1.59, "Co": -0.18, "B": -0.62}, "mean_basin_volumes_Å3": {"Nd": 18.3, "Co": 11.3, "B": 11.1}}, "structure": {"cell": {"a": 3.564, "c": 9.954}, "sites": [["Nd", "2a", 0, 0, 0], ["Co", "4d", 0, 0.5, 0.25], ["B", "4e", 0, 0, 0.3352]], "relaxed_in": "r²SCAN", "starting_structure": "a calculated one from the Materials Project"}, "ground_state": {"method": "r²SCAN", "program": "our DFT code", "energy_above_hull_meV_per_atom": 0, "magnetic_order_without_4f_moments": "none"}, "notes_on_the_results": {"notes": ["The remaining notes are on the crystal's structure and ground state.", "Learned potentials relaxed some other structures of this formula and put them higher, and DFT didn't calculate them, so one may still be lower."]}, "run_times": {"this_property": ["Our DFT code, r²SCAN single point with Bader charges (5 atoms, 1,600 k-points): 13 s on 4 vCPUs (AMD EPYC)."]}}